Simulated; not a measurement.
{"formula": "La6IrCl11", "space_group": "C2/m", "property": "relaxed structure and formation energy", "method": {"name": "r²SCAN+rVV10", "program": "dft"}, "notes": ["A learned potential took the relaxation's first steps, and DFT finished it. No distortion of lower symmetry was looked for, except any that an order of spins or orbitals brings, so the crystal may be unstable against one.", "The values with spin–orbit coupling rest on a further run, with no atom moved. All the others leave it out.", "The hull is built from a list of measured and predicted phases of these elements, in the same method. Most of those were relaxed by a learned potential and then loosely by DFT, which in a few left the potential's cell as it was.", "In our tests the cohesive energies of 22 transition metals missed by 0.4 eV per atom on average, and a compound carries its elements' errors in proportion.", "A label such as La1 counts that element's sites, in the structure's order.", "The formation energy is relative to double hcp La, fcc Ir and Cl₂ molecules.", "Our list of phases has no other structure of this formula, so none was compared."], "caution": "Some of these results are doubtful; see the notes after them.", "structure": {"cell": {"a": 10.432, "b": 12.922, "c": 7.434, "beta": 94.76}, "sites": [["La", "4i", 0.1938, 0, 0.2372], ["La", "8j", 0.139, 0.1565, 0.769], ["Ir", "2a", 0, 0, 0], ["Cl", "2c", 0, 0, 0.5], ["Cl", "4i", 0.3103, 0, 0.6326], ["Cl", "8j", 0.1235, 0.2187, 0.3628], ["Cl", "8j", 0.1507, 0.356, 0.946]], "relaxed_in": "r²SCAN+rVV10", "before_relaxation": {"source": "a guess, made by putting other elements into another crystal's structure, and relaxing or resizing it with learned potentials", "space_group": "C2/m", "cell": {"a": 10.597, "b": 13.012, "c": 7.512, "beta": 94.65}, "sites": [["La", "4i", 0.1886, 0, 0.2323], ["La", "8j", 0.139, 0.1569, 0.7632], ["Ir", "2a", 0, 0, 0], ["Cl", "2c", 0, 0, 0.5], ["Cl", "4i", 0.3045, 0, 0.6229], ["Cl", "8j", 0.1237, 0.2174, 0.3635], ["Cl", "8j", 0.1529, 0.3546, 0.9456]]}}, "values": {"formation_energy_eV_per_atom": -2.513, "energy_above_hull_meV_per_atom": 0, "cohesive_energy_eV_per_atom": 5.15, "band_gap_eV": 0.82, "gap_is_direct": false, "least_direct_gap_eV": 0.89, "density_g_per_cm3": 4.71, "volume_Å3_per_atom": 27.74, "magnetic_order": "none", "formation_energy_with_spin_orbit_eV_per_atom": -2.511, "band_gap_with_spin_orbit_eV": 0.82, "least_direct_gap_with_spin_orbit_eV": 0.89, "dimensions_of_bonding": 3, "is_polar": false, "nearest_neighbours_Å": {"La–Ir": 2.57, "La–Cl": 2.88}, "neighbours": {"La1": "1 Ir at 2.57 Å and 6 Cl at 2.88 to 3.09 Å", "La2": "7 Cl at 2.89 to 3.18 Å and 1 Ir at 3.09 Å", "Ir": "6 La (2 at 2.57 and 4 at 3.09 Å, the nearest two 180° apart) [octahedron, uneven bonds, angles 82 to 98°]", "Cl1": "6 La (2 at 2.93 and 4 at 3.12 Å)", "Cl2": "3 La (2 at 2.93 and 1 at 3.09 Å)", "Cl3": "4 La at 2.94 to 3.18 Å", "Cl4": "3 La (1 at 2.88, 1 at 2.89 and 1 at 2.93 Å)"}, "lowest_mixture_of_other_formulas": [{"formula": "LaCl3", "space_group": "P6_3/m", "share_of_atoms": 0.556, "formation_energy_eV_per_atom": -2.871, "structure_is_from": "the Materials Project"}, {"formula": "La3IrCl3", "space_group": "I4_132", "share_of_atoms": 0.389, "formation_energy_eV_per_atom": -1.974, "structure_is_by_analogy": true}, {"formula": "LaCl", "space_group": "P6_3/mmc", "share_of_atoms": 0.056, "formation_energy_eV_per_atom": -1.954, "structure_is_by_analogy": true}], "energy_above_that_mixture_meV_per_atom": -42}, "notes_on_the_results": {"notes": ["Through its 6 Cl, La1 shares faces with 2 La, edges with 4 La, and corners with 3 La (La–Cl–La 88 to 180°). Through its 7 Cl, La2 shares faces with 2 La, edges with 5 La, and corners with 4 La. That count leaves out Ir.", "The relaxed crystal is itself among the listed phases, one built by analogy with a form of Pr₆IrCl₁₁.", "No moments survive from a start with parallel spins.", "The band gap is indirect, from the zone-boundary point k = (0, 0, 0.5) to a point near k = (0.51, 0, 0.24). The least direct gap lies at the zone-boundary point k = (0, 1, 0.5). Here k is in the reciprocal axes of the conventional cell.", "In our tests on compounds of Rh, Ir, Pd, Pt or Au with oxygen or a halogen, so narrow a gap in r²SCAN+rVV10 was typically 45 to 65% narrower than HSE06's, which may itself be too wide."], "on_the_method": {"known_error": "On compounds with a large volume per atom in our tests, it missed measured formation enthalpies by 0.06 eV per atom and volumes by 1.7% on average. Its competing phases and elements may have used any of our builds. Put on one zero, their energies agreed within 0.13 meV per atom in nine of ten, but about one magnetic run in fifty ended in another state."}}, "run_times": {"relaxation_and_ground_state": ["The learned potential PET-MAD, first guess at the structure, which DFT may not use (18 atoms): 12 s on 4 vCPUs (AMD EPYC).", "r²SCAN+rVV10 single point, 3 runs (18 atoms): from 12 s (96 k-points) to 16 s (80 k-points) on 16 vCPUs, summing to 43 s.", "r²SCAN+rVV10 single point (18 atoms, 24 k-points): 28 s on 4 vCPUs (Intel Xeon).", "r²SCAN+rVV10 relaxation (18 atoms, 36 k-points, 6 steps): 16 s on 16 vCPUs (AMD EPYC).", "r²SCAN+rVV10 single point with band energies, 2 runs (18 atoms, 48 k-points): 13 s (bands at 57 k-points) and 44 s (bands at 102 k-points) on 16 vCPUs.", "r²SCAN+rVV10+SOC single point with band energies (18 atoms, 24 k-points, bands at 13 k-points): 21 s on 16 vCPUs (AMD EPYC).", "Together these used 39 vCPU-minutes."]}}